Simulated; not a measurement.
{"formula": "Sr2NF", "space_group": "Fd-3m", "property": "point defect", "of": {"defect": "interstitial N"}, "method": {"name": "HSE06 supercell at one k-point, with the atoms held where r²SCAN left them after a search in PBEsol, and corrected for its size", "program": "VASP 6.6.1, with our DFT code for the band gap and the permittivities, and pydefect 0.10.1 for the correction", "known_error": "This sort of defect wasn't checked systematically, but donors' levels deeper than 0.1 eV were 0.3 eV from measured ones on average, and anion vacancies' 0.5 eV."}, "notes": ["Each charge's spin was chosen in PBEsol, at a k-point that splits degenerate levels, so a higher one may be the true one. Only its likeliest places were calculated, so a lower one may have been missed. Only the nearest neighbours are listed, so longer bonds may be left out.", "The remaining notes are on the crystal's structure and ground state.", "The gap in r²SCAN is typically 20 to 30% too narrow, by our tests."], "caution": "Some of these results are doubtful; see the notes after them.", "structure": {"origin_choice": 2, "cell": {"a": 10.644}, "sites": [["Sr", "32e", 0.2411, 0.2411, 0.2411], ["N", "16c", 0, 0, 0], ["F", "16d", 0.5, 0.5, 0.5]], "relaxed_in": "r²SCAN", "starting_structure": "a calculated one from the Open Quantum Materials Database"}, "values": {"host_band_gap_eV": 2.45, "stable_charges": null, "transition_levels": [{"charges": "+2/0", "above_valence_band_eV": null, "below_conduction_band_eV": null}, {"charges": "0/-1", "above_valence_band_eV": null, "below_conduction_band_eV": null}, {"charges": "-1/-3", "above_valence_band_eV": 1.77, "below_conduction_band_eV": 0.68}]}, "ground_state": {"method": "r²SCAN", "program": "our DFT code", "energy_above_hull_meV_per_atom": 0, "magnetic_order": "none"}, "notes_on_the_results": {"notes": ["Charges from +3 to −3 were calculated, in a supercell of 64 atoms whose images lie 10.6 Å apart. There, at one mean-value k-point, away from Γ, VASP relaxed 34 defect structures with PBEsol, and then, with r²SCAN, the best at each charge that the defect held. A relaxation stops, often at its first step in the second functional, once it is predicted to gain under 4 meV more in the first or 8 meV in the second, and that gain is counted. One that runs out of steps may have up to 50 meV left. The size correction (after Kumagai and Oba) uses a static permittivity of 21.", "VASP then ran HSE06 on seven of the defect's structures and on the perfect cell, with the atoms held. Those are the states that were stable in r²SCAN or might become so, and the hybrid hasn't tested any other charge. The valence-band top is the perfect cell's highest level, moved by r²SCAN's step from its k-point to the true top, and the gap of 2.4 eV is HSE06's by our DFT code.", "The study in r²SCAN has these doubts. At a charge of +2, but for the move of the valence-band top to HSE06's, holes are bound hardly more deeply than in the perfect crystal, if at all, and may lie on the host. So that charge isn't counted. The closed shell at a charge of +1 came out unstable beside a stable open one, from whose structure it wasn't started. So a lower form or spin of it may have been missed, and its energy and levels aren't settled. That charge may be the lowest in mid-gap, so the energy there isn't settled. A separate search, for the crystal's doping limits, found this defect lower, with a formation energy at the valence-band top of 0.14 eV at a charge of +1. So which charges are stable isn't settled, nor is any level or energy that this undercuts. Whether a charge more positive than +1 is stable isn't known, since that turns on an energy that this method can't give. The hybrid ran only on its structures, so a level beside a charge of +2, +1 and 0 isn't settled here either.", "As the Fermi level rises through the gap, the defect's charge seems to go from +2 to 0, then −1, then −3. (+2/0) isn't settled, and came out 0.81 eV above the valence-band top and 1.64 eV below the conduction-band bottom. It takes more than one electron at once (negative U), and there the charge +1 lies 0.10 eV higher. (0/−1) isn't settled, and came out 1.73 eV above the valence-band top and 0.72 eV below the conduction-band bottom. (−1/−3) lies 1.77 eV above the valence-band top and 0.68 eV below the conduction-band bottom. It takes more than one electron at once (negative U), and there the charge −2 lies 0.37 eV higher.", "Counting from the valence-band top, the study from r²SCAN's energies, in the same gap, has (+3/+2) at 0.11 eV; (+2/0) at 0.94 eV; (0/−1) at 1.69 eV; (−1/−3) at 1.69 eV. Not all of that study's levels are settled.", "At a charge of −3, it has 4 Sr at 2.48 Å, and 4 F atoms have moved 1.9 to 2.0 Å away from it. At a charge of −1, it has 1 N at 1.36 Å. At a charge of 0, with one unpaired electron and 81% of the atoms' spin on two N, it has 1 N at 1.30 Å. At a charge of +2, with one unpaired electron and 66% of the atoms' spin on two N, it has 1 N at 1.22 Å.", "At a charge of +3, HSE06 leaves a force of 2.8 eV/Å, net of any in the perfect cell, on an atom of a localised state that misses being stable by 0.34 eV, so that state might gain up to some tenths of an eV by relaxing.", "At a charge of +3, +1 and −1 at least one starting structure didn't settle, or rearranged the whole cell, and is left out.", "HSE06 often makes so wide a gap too narrow, by a few tenths of an eV or, in the widest, by over 2 eV, so levels may lie further from one edge or both than is given, and one just inside the true gap may be missed.", "Another form of this crystal is 2 meV per atom lower, so this one may be unstable to a distortion that this supercell can't hold."]}, "run_times": {"this_property": ["Our DFT code, r²SCAN single point (16 atoms, 3×3×3 k-mesh): 6 s on 4 vCPUs (AMD EPYC).", "Our DFT code, HSE06 single point with band energies (16 atoms, 3×3×3 k-mesh, bands at 2 k-points): 37 s on 16 vCPUs (AMD EPYC).", "Our DFT code, r²SCAN single point with band energies (16 atoms, 4×4×4 k-mesh, bands at 4 k-points): 9 s on 4 vCPUs (AMD EPYC).", "Our DFT code, r²SCAN DFPT Γ-point phonons, permittivity and Born charges with their ground state (16 atoms, 4×4×4 k-mesh, further k-points of its own for the field's response): 23 s on 16 vCPUs (AMD EPYC).", "pydefect, finite-size charge corrections, 49 runs: 2 to 4 s each on 4 vCPUs, summing to 1.9 min.", "Its runs, timed or not, include those on the perfect crystal, and the semilocal search for the defect's structures."]}}